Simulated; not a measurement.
{"material": "P6₃/mmc Nb₄AlC₃(0001) on P-3m1 Ag₂F(01-11)", "family": "joints between two conductors", "design": {"substrate": "Ag2F", "film": "Nb4AlC3", "fit": 1}, "method": "One abrupt interface between two stoichiometric slabs in vacuum, at 0 K, with the film strained to the substrate. Indices are on the axes of each space group's standard setting. Each crystal was relaxed beforehand in r²SCAN+rVV10 in VASP. The learned potential PET-MAD ranked its faces and endings, and with D3 chose the arrangement, and but for magnetic metals and some other magnets set the film's thinning and inner displacements and each slab's far face, which DFT holds as they are. r²SCAN+rVV10 in our DFT code (PAW, 480 eV, dipole correction) relaxed up to 6 Å on each side of the interface, and the same atoms of each slab alone, for up to three pairs of endings. The values are those of the pair with the highest work of separation less the cost of its two cuts, which is the potential's less what the bare slabs gain in DFT.", "check_against_measurements": {"summary": "The works were compared with published values for 30 pairs. The 6 pairs of solid elements, whose values rest on estimated surface energies, were 0.27 J/m² off (root mean square), but the 24 of a metal on a carbide, nitride or boride, mostly measured as liquid drops and then raised by 28% (the median by which the solid metals' calculated surface energies exceed their liquids' measured surface tensions), were 1.3 J/m² too high on average, and their differences hardly beat predicting none (1.15 against 1.26 J/m²). The work functions of 41 faces, nearly all of elements, were 0.31 eV off, and 0.11 eV too low on average. Works between other compounds, and the distance, are unchecked. About a fifth of the library was added after this comparison: most of its magnets, ordered alloys and semimetals, every crystal of over 24 atoms, and those with Pr, Nd or a noble gas.", "properties": {"work of separation": {"bar": "missed, with an error in a change of 1.18 J/m², against a bar of 0.45 and 1.44 for predicting no change", "least_change_taken_as_resolved": "1.45 J/m²"}, "contact potential": {"bar": "missed, with an error in a change of 0.41 eV, against a bar of 0.30 and 0.82 for predicting no change", "least_change_taken_as_resolved": "0.45 eV"}}}, "warnings": ["Nothing tests how far the two crystals would react in time, or whether this interface could be grown. Other faces, endings or oxygen contents can give very different values."], "caution": "Some of these results are doubtful; see the notes after them.", "substrate": {"formula": "Ag2F", "space_group": "P-3m1", "lattice_lengths_A": [2.97, 2.97, 5.714], "face": "(01-11)", "cells_in_the_ending": 1, "outer_planes_before_relaxing": "Ag₂F, Ag₂F at 2.4 Å", "on_the_relaxed_bare_face": "each element's outermost atom lies at a depth of 0.0 Å for F and 0.1 Å for Ag", "bare_work_function_eV": 4.66}, "film": {"formula": "Nb4AlC3", "space_group": "P6_3/mmc", "lattice_lengths_A": [3.135, 3.135, 24.262], "face": "(0001)", "cells_in_the_ending": 1, "outer_planes_before_relaxing": "Nb, C at 1.2 Å, Nb at 2.5 Å", "on_the_relaxed_bare_face": "each element's outermost atom lies at a depth of 0.0 Å for Nb, 1.2 Å for C and 10.0 Å for Al", "note": "The lattice lengths are the unstrained crystal's, and the bare levels the strained film's.", "bare_work_function_eV": 4.62}, "fit": "16 cells of Nb₄AlC₃(0001) on 7 of Ag₂F(01-11), with [2-1-10] along [7-5-23], in 130.3 Å² and 233 atoms; the film is strained by −0.1% and −4.3% in the plane and +1.9% along its normal", "values": {"work_of_separation_J_per_m2": 3.02, "shortest_distance_across_A": 2.11, "contact_potential_eV": -0.05}, "standard_errors": {"work_of_separation_J_per_m2": 0.01, "contact_potential_eV": 0.15, "shortest_distance_across_A": 0.21}, "definitions": {"work_of_separation_J_per_m2": "The energy to part the interface into two relaxed slabs, with the film still strained.", "shortest_distance_across_A": "The shortest distance between an atom of the substrate and one of the film.", "contact_potential_eV": "The film's work function less the substrate's, on the bare faces that join.", "standard_errors": "Rough allowances for tied endings, a field in a slab, charge in r²SCAN's bands or a semimetal's gap on the k-mesh. They aren't statistical, and leave out the method's own error."}, "search": ["the learned potential PET-MAD, with D3's dispersion, relaxed 32 placings of 2 pairs of endings, and has a work of separation of 3.50 J/m² for this one", "Ag₂F ends, before relaxing and in one cell of its face, in Ag₂F, Ag₂F at 2.4 Å", "Nb₄AlC₃ ends, before relaxing and in one cell of its face, in Nb, C at 1.2 Å, Nb at 2.5 Å"], "other_endings": ["in the same DFT with Nb₄AlC₃ ending in Al, Nb at 2.3 Å, which ranks 0.07 J/m² behind: contact potential −0.34 eV and work of separation 3.01 J/m², with a bare work function of 4.33 eV for Nb₄AlC₃ and Al–F nearest across (its joined cell's furthest atom, of F, moved 1.56 Å; less sure, for a rearranged joined cell and the start of a reaction or of mixing)", "another pair of endings ties with the first, in this ranking or in the potential's alone, so its values could have come first"], "bonding": "shortest distance across 2.11 Å (Nb–F, the film's atom first); contacts within 1.17 times their covalent radii and 0.7 Å of both atoms' shortest: Nb–F 13.1 per nm² at 2.11–2.53 Å, Nb–Ag 14.6 per nm² at 2.84–3.48 Å", "structure": {"cell_A": [[10.394, -6.266, 0.0], [10.394, 6.266, 0.0], [0.0, 0.0, 35.84]], "symbols": "Ag F Ag Ag F Ag Ag F Ag Ag F Ag Ag F Ag Ag F Ag Ag F Ag Ag F Ag Ag F Ag Ag F Ag Ag F Ag Ag F Ag Ag F Ag Ag F Ag Ag F Ag Ag F Ag Ag F Ag Ag F Ag Ag F Ag Ag F Ag Ag F Ag Ag F Ag Ag F Ag Ag F Ag Ag F Ag Ag F Ag Ag F Ag Ag F Ag Ag F Ag Ag F Ag Ag F Ag Ag F Ag Ag F Ag Ag F Ag Ag F Ag Al Nb C Nb C Nb C Nb Al Nb C Nb C Nb C Nb Al Nb C Nb C Nb C Nb Al Nb C Nb C Nb C Nb Al Nb C Nb C Nb C Nb Al Nb C Nb C Nb C Nb Al Nb C Nb C Nb C Nb Al Nb C Nb C Nb C Nb Al Nb C Nb C Nb C Nb Al Nb C Nb C Nb C Nb Al Nb C Nb C Nb C Nb Al Nb C Nb C Nb C Nb Al Nb C Nb C Nb C Nb Al Nb C Nb C Nb C Nb Al Nb C Nb C Nb C Nb Al Nb C Nb C Nb C Nb", "substrate_atoms": 105, "positions_from_the_learned_potential_A": [[11.88, -0.18, 7.02], [13.37, -2.12, 6.87], [11.87, -4.03, 7.09], [13.36, -1.16, 9.33], [11.88, -3.06, 9.42], [2.96, 1.24, 9.45], [11.88, -2.2, 11.68], [13.36, -4.15, 11.74], [1.48, 0.16, 11.8], [13.34, -3.2, 13.97], [11.97, -5.23, 14.58], [11.91, -0.9, 14.27], [3.06, 1.58, 16.38], [0.62, 0.34, 17.35], [13.67, -1.95, 16.46], [14.85, -0.18, 7.02], [16.34, -2.12, 6.87], [4.45, 2.23, 7.09], [16.33, -1.16, 9.33], [14.85, -3.06, 9.42], [5.93, 1.24, 9.45], [14.85, -2.2, 11.68], [5.94, 2.11, 11.74], [4.45, 0.16, 11.8], [5.97, 2.99, 13.88], [4.48, 1.15, 14.17], [14.86, -0.83, 14.19], [5.59, 0.95, 16.47], [2.71, -0.65, 17.71], [16.24, -2.57, 16.41], [17.82, -0.18, 7.02], [8.91, 4.15, 6.87], [7.42, 2.23, 7.09], [8.91, 5.1, 9.33], [7.43, 3.2, 9.42], [8.9, 1.24, 9.45], [7.42, 4.06, 11.68], [8.91, 2.11, 11.74], [7.42, 0.16, 11.8], [8.95, 3.15, 14.07], [7.47, 1.06, 14.59], [17.68, -0.84, 14.12], [8.12, 2.12, 16.59], [7.28, -0.61, 17.47], [8.47, 4.74, 16.45], [10.39, 6.08, 7.02], [11.88, 4.15, 6.87], [10.39, 2.23, 7.09], [11.88, 5.1, 9.33], [10.4, 3.2, 9.42], [11.87, 1.24, 9.45], [10.39, 4.06, 11.68], [11.88, 2.11, 11.74], [10.39, 0.16, 11.8], [11.87, 3.05, 13.95], [10.43, 1.05, 14.2], [10.38, 5.52, 14.1], [10.83, 1.59, 16.41], [9.51, -0.31, 16.79], [11.05, 4.22, 16.4], [2.97, -0.18, 7.02], [4.46, -2.12, 6.87], [13.36, 2.23, 7.09], [4.46, -1.16, 9.33], [13.37, 3.2, 9.42], [14.84, 1.24, 9.45], [13.36, 4.06, 11.68], [14.85, 2.11, 11.74], [13.36, 0.16, 11.8], [14.88, 3.02, 14.03], [13.34, 1.05, 14.52], [2.99, -0.93, 14.29], [13.32, 2.75, 16.37], [11.74, -0.56, 17.55], [4.86, -1.69, 16.42], [5.94, -0.18, 7.02], [7.43, -2.12, 6.87], [16.33, 2.23, 7.09], [7.42, -1.16, 9.33], [5.94, -3.06, 9.42], [17.81, 1.24, 9.45], [5.94, -2.2, 11.68], [7.42, -4.15, 11.74], [16.33, 0.16, 11.8], [7.43, -3.2, 13.98], [16.32, 1.09, 14.57], [6.0, -0.85, 14.09], [16.62, 2.31, 16.51], [14.11, 0.77, 17.52], [8.62, -2.45, 16.36], [8.91, -0.18, 7.02], [10.4, -2.12, 6.87], [8.9, -4.03, 7.09], [10.39, -1.16, 9.33], [8.91, -3.06, 9.42], [10.39, -5.03, 9.45], [8.91, -2.2, 11.68], [10.39, -4.15, 11.74], [19.3, 0.16, 11.8], [10.36, -3.19, 13.96], [8.91, -5.14, 14.14], [8.92, -0.8, 14.11], [8.78, -5.11, 16.47], [16.52, -0.32, 17.52], [11.2, -3.23, 16.52], [16.78, -0.57, 28.97], [17.62, 1.0, 26.73], [18.47, -0.57, 25.52], [16.72, -0.57, 24.2], [17.58, 1.0, 22.84], [18.44, -0.58, 21.49], [16.66, -0.57, 20.19], [17.53, 0.99, 18.93], [8.98, 4.13, 28.97], [9.82, 5.7, 26.73], [10.67, 4.13, 25.52], [8.93, 4.13, 24.2], [9.78, 5.69, 22.84], [10.63, 4.12, 21.47], [8.88, 4.14, 20.13], [9.73, 5.73, 18.9], [11.58, 2.56, 28.97], [12.42, 4.13, 26.73], [13.27, 2.56, 25.52], [11.52, 2.56, 24.2], [12.37, 4.13, 22.84], [13.21, 2.57, 21.5], [11.47, 2.5, 20.17], [12.34, 4.06, 18.99], [14.18, 1.0, 28.97], [15.02, 2.56, 26.73], [15.87, 1.0, 25.52], [14.12, 1.0, 24.2], [14.97, 2.56, 22.85], [15.84, 1.01, 21.53], [14.08, 0.97, 20.19], [14.92, 2.52, 18.93], [14.18, -2.14, 28.97], [15.02, -0.57, 26.73], [15.87, -2.14, 25.52], [14.12, -2.14, 24.2], [14.97, -0.58, 22.85], [15.83, -2.18, 21.49], [14.06, -2.14, 20.17], [14.93, -0.6, 18.94], [6.38, 2.56, 28.97], [7.23, 4.13, 26.73], [8.07, 2.56, 25.52], [6.33, 2.56, 24.2], [7.18, 4.12, 22.84], [8.03, 2.55, 21.46], [6.26, 2.58, 20.1], [7.12, 4.16, 18.95], [8.98, 1.0, 28.97], [9.82, 2.56, 26.73], [10.67, 1.0, 25.52], [8.93, 1.0, 24.2], [9.77, 2.57, 22.84], [10.6, 1.01, 21.5], [8.9, 0.98, 20.09], [9.74, 2.61, 18.95], [11.58, -0.57, 28.97], [12.42, 1.0, 26.73], [13.27, -0.57, 25.52], [11.52, -0.57, 24.2], [12.37, 0.99, 22.85], [13.22, -0.58, 21.52], [11.46, -0.55, 20.17], [12.37, 0.98, 18.93], [11.58, -3.7, 28.97], [12.42, -2.14, 26.73], [13.27, -3.7, 25.52], [11.52, -3.7, 24.2], [12.37, -2.14, 22.85], [13.23, -3.71, 21.48], [11.44, -3.66, 20.18], [12.32, -2.14, 18.96], [3.79, 1.0, 28.97], [4.63, 2.56, 26.73], [5.48, 1.0, 25.52], [3.73, 1.0, 24.2], [4.57, 2.55, 22.85], [5.42, 1.01, 21.47], [3.65, 1.02, 20.12], [4.48, 2.59, 18.88], [6.38, -0.57, 28.97], [7.23, 1.0, 26.73], [8.07, -0.57, 25.52], [6.33, -0.57, 24.2], [7.17, 1.0, 22.84], [8.03, -0.56, 21.47], [6.28, -0.59, 20.15], [7.11, 0.97, 18.99], [8.98, -2.14, 28.97], [9.82, -0.57, 26.73], [10.67, -2.14, 25.52], [8.93, -2.14, 24.2], [9.77, -0.57, 22.86], [10.61, -2.13, 21.51], [8.87, -2.09, 20.11], [9.78, -0.55, 18.83], [8.98, -5.27, 28.97], [9.82, -3.7, 26.73], [10.67, -5.27, 25.52], [8.93, -5.27, 24.2], [9.77, -3.71, 22.84], [10.62, -5.27, 21.49], [8.87, -5.27, 20.16], [9.67, -3.66, 18.96], [1.19, -0.57, 28.97], [2.03, 1.0, 26.73], [2.88, -0.57, 25.52], [1.13, -0.57, 24.2], [1.98, 0.99, 22.84], [2.83, -0.57, 21.48], [1.08, -0.58, 20.13], [1.85, 1.08, 18.95], [3.79, -2.14, 28.97], [4.63, -0.57, 26.73], [5.48, -2.14, 25.52], [3.73, -2.14, 24.2], [4.58, -0.57, 22.84], [5.44, -2.14, 21.48], [3.7, -2.18, 20.15], [4.5, -0.56, 19.0], [6.38, -3.7, 28.97], [7.23, -2.14, 26.73], [8.07, -3.7, 25.52], [6.33, -3.7, 24.2], [7.18, -2.13, 22.84], [8.02, -3.68, 21.48], [6.26, -3.73, 20.16], [7.09, -2.18, 18.91]], "relaxed_positions_A": [[11.88, -0.18, 7.02], [13.37, -2.12, 6.87], [11.87, -4.03, 7.09], [13.36, -1.16, 9.33], [11.88, -3.06, 9.42], [2.96, 1.24, 9.45], [11.88, -2.2, 11.68], [13.36, -4.15, 11.74], [1.48, 0.16, 11.8], [13.33, -3.2, 13.95], [11.93, -5.24, 14.47], [11.92, -0.9, 14.25], [3.06, 1.5, 16.32], [0.61, 0.3, 17.34], [13.72, -2.04, 16.44], [14.85, -0.18, 7.02], [16.34, -2.12, 6.87], [4.45, 2.23, 7.09], [16.33, -1.16, 9.33], [14.85, -3.06, 9.42], [5.93, 1.24, 9.45], [14.85, -2.2, 11.68], [5.94, 2.11, 11.74], [4.45, 0.16, 11.8], [5.96, 3.01, 13.87], [4.45, 1.15, 14.08], [14.88, -0.85, 14.17], [5.61, 0.97, 16.49], [2.72, -0.63, 17.74], [16.3, -2.59, 16.41], [17.82, -0.18, 7.02], [8.91, 4.15, 6.87], [7.42, 2.23, 7.09], [8.91, 5.1, 9.33], [7.43, 3.2, 9.42], [8.9, 1.24, 9.45], [7.42, 4.06, 11.68], [8.91, 2.11, 11.74], [7.42, 0.16, 11.8], [8.95, 3.13, 14.07], [7.46, 1.11, 14.53], [17.71, -0.84, 14.13], [8.18, 2.04, 16.6], [7.31, -0.62, 17.5], [8.5, 4.7, 16.47], [10.39, 6.08, 7.02], [11.88, 4.15, 6.87], [10.39, 2.23, 7.09], [11.88, 5.1, 9.33], [10.4, 3.2, 9.42], [11.87, 1.24, 9.45], [10.39, 4.06, 11.68], [11.88, 2.11, 11.74], [10.39, 0.16, 11.8], [11.87, 3.06, 13.95], [10.4, 1.05, 14.16], [10.36, 5.49, 14.1], [10.89, 1.57, 16.4], [9.61, -0.34, 16.81], [11.08, 4.2, 16.39], [2.97, -0.18, 7.02], [4.46, -2.12, 6.87], [13.36, 2.23, 7.09], [4.46, -1.16, 9.33], [13.37, 3.2, 9.42], [14.84, 1.24, 9.45], [13.36, 4.06, 11.68], [14.85, 2.11, 11.74], [13.36, 0.16, 11.8], [14.88, 3.02, 14.02], [13.32, 1.04, 14.49], [2.99, -0.93, 14.27], [13.35, 2.78, 16.37], [11.88, -0.54, 17.52], [4.84, -1.63, 16.4], [5.94, -0.18, 7.02], [7.43, -2.12, 6.87], [16.33, 2.23, 7.09], [7.42, -1.16, 9.33], [5.94, -3.06, 9.42], [17.81, 1.24, 9.45], [5.94, -2.2, 11.68], [7.42, -4.15, 11.74], [16.33, 0.16, 11.8], [7.43, -3.2, 13.99], [16.32, 1.13, 14.56], [6.01, -0.84, 14.08], [16.63, 2.39, 16.57], [14.13, 0.75, 17.51], [8.65, -2.48, 16.38], [8.91, -0.18, 7.02], [10.4, -2.12, 6.87], [8.9, -4.03, 7.09], [10.39, -1.16, 9.33], [8.91, -3.06, 9.42], [10.39, -5.03, 9.45], [8.91, -2.2, 11.68], [10.39, -4.15, 11.74], [19.3, 0.16, 11.8], [10.37, -3.19, 14.0], [8.9, -5.12, 14.09], [8.9, -0.82, 14.11], [8.73, -5.15, 16.47], [16.53, -0.32, 17.55], [11.23, -3.26, 16.58], [16.77, -0.56, 28.95], [17.61, 1.0, 26.7], [18.46, -0.56, 25.49], [16.71, -0.56, 24.18], [17.57, 1.0, 22.84], [18.43, -0.57, 21.49], [16.67, -0.56, 20.2], [17.52, 1.02, 18.96], [8.98, 4.14, 28.95], [9.82, 5.7, 26.7], [10.67, 4.14, 25.49], [8.92, 4.14, 24.18], [9.77, 5.7, 22.84], [10.62, 4.13, 21.47], [8.88, 4.16, 20.14], [9.73, 5.75, 18.93], [11.57, 2.57, 28.95], [12.41, 4.14, 26.7], [13.26, 2.57, 25.49], [11.52, 2.57, 24.18], [12.36, 4.14, 22.83], [13.21, 2.58, 21.5], [11.48, 2.51, 20.17], [12.34, 4.04, 19.01], [14.17, 1.01, 28.95], [15.01, 2.57, 26.7], [15.86, 1.0, 25.49], [14.12, 1.0, 24.18], [14.96, 2.57, 22.84], [15.82, 1.01, 21.5], [14.08, 0.98, 20.21], [14.92, 2.5, 18.97], [14.17, -2.13, 28.95], [15.01, -0.56, 26.7], [15.86, -2.13, 25.49], [14.12, -2.13, 24.18], [14.96, -0.57, 22.84], [15.82, -2.16, 21.48], [14.07, -2.13, 20.18], [14.94, -0.58, 18.97], [6.38, 2.57, 28.95], [7.22, 4.14, 26.7], [8.07, 2.57, 25.49], [6.32, 2.57, 24.18], [7.17, 4.14, 22.83], [8.02, 2.56, 21.47], [6.26, 2.59, 20.12], [7.13, 4.17, 18.97], [8.98, 1.01, 28.95], [9.82, 2.57, 26.7], [10.67, 1.0, 25.49], [8.92, 1.0, 24.18], [9.76, 2.57, 22.84], [10.6, 1.02, 21.47], [8.89, 1.0, 20.1], [9.75, 2.62, 18.97], [11.57, -0.56, 28.95], [12.41, 1.0, 26.7], [13.26, -0.56, 25.49], [11.52, -0.56, 24.18], [12.36, 1.0, 22.84], [13.21, -0.57, 21.51], [11.45, -0.55, 20.17], [12.4, 0.97, 18.95], [11.57, -3.69, 28.95], [12.41, -2.13, 26.7], [13.26, -3.7, 25.49], [11.52, -3.69, 24.18], [12.36, -2.13, 22.84], [13.22, -3.71, 21.48], [11.45, -3.65, 20.18], [12.34, -2.11, 18.99], [3.78, 1.01, 28.95], [4.62, 2.57, 26.7], [5.47, 1.0, 25.49], [3.72, 1.0, 24.18], [4.56, 2.57, 22.84], [5.41, 1.01, 21.47], [3.64, 1.03, 20.11], [4.49, 2.6, 18.92], [6.38, -0.56, 28.95], [7.22, 1.0, 26.7], [8.07, -0.56, 25.49], [6.32, -0.56, 24.18], [7.17, 1.01, 22.83], [8.0, -0.55, 21.45], [6.27, -0.58, 20.14], [7.11, 1.02, 19.02], [8.98, -2.13, 28.95], [9.82, -0.56, 26.7], [10.67, -2.13, 25.49], [8.92, -2.13, 24.18], [9.76, -0.56, 22.84], [10.6, -2.13, 21.48], [8.87, -2.1, 20.12], [9.76, -0.54, 18.91], [8.98, -5.26, 28.95], [9.82, -3.7, 26.7], [10.67, -5.26, 25.49], [8.92, -5.26, 24.18], [9.77, -3.7, 22.84], [10.63, -5.26, 21.47], [8.86, -5.26, 20.16], [9.68, -3.69, 19.0], [1.18, -0.56, 28.95], [2.02, 1.0, 26.7], [2.87, -0.56, 25.49], [1.12, -0.56, 24.18], [1.97, 1.0, 22.83], [2.82, -0.55, 21.46], [1.09, -0.58, 20.12], [1.84, 1.09, 18.95], [3.78, -2.13, 28.95], [4.62, -0.56, 26.7], [5.47, -2.13, 25.49], [3.72, -2.13, 24.18], [4.57, -0.56, 22.83], [5.42, -2.13, 21.48], [3.69, -2.16, 20.16], [4.51, -0.57, 19.03], [6.38, -3.69, 28.95], [7.22, -2.13, 26.7], [8.07, -3.7, 25.49], [6.32, -3.69, 24.18], [7.17, -2.12, 22.83], [8.03, -3.69, 21.49], [6.26, -3.71, 20.19], [7.1, -2.18, 18.97]], "largest_force_eV_per_A": 0.061}, "notes_on_the_results": {"warnings": ["The joined cell has rearranged, moving an atom of F in Ag₂F by 1.8 Å, and another search could end elsewhere."]}, "run_times": ["structure search with the learned potential PET-MAD and D3 (233 atoms): 421 s on 16 vCPUs (AMD EPYC).", "r²SCAN+rVV10 relaxation of a slab in our DFT code, 5 runs (105 to 233 atoms): 72 to 1,947 s each on 16 vCPUs (Intel Xeon).", "r²SCAN+rVV10 single point of a slab in our DFT code, 2 runs (233 atoms): 512 to 696 s each on 60 vCPUs (AMD EPYC, Intel Xeon).", "r²SCAN+rVV10 single point of a slab in our DFT code, 3 runs (105 to 128 atoms): 178 to 328 s each on 16 vCPUs (Intel Xeon)."]}